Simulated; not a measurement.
{"formula": "LiBiP2Se6", "space_group": "R-3", "property": "relaxed structure and formation energy", "method": {"name": "r²SCAN+rVV10", "program": "dft", "known_error": "On layered crystals in our tests, it missed measured formation enthalpies by 0.08 eV per atom and volumes by 1.9% on average. Its competing phases and elements may have used any of our builds. Put on one zero, their energies agreed within 0.13 meV per atom in nine of ten, but about one magnetic run in fifty ended in another state."}, "notes": ["A learned potential took the relaxation's first steps, and DFT finished it. No distortion of lower symmetry was looked for, except any that an order of spins or orbitals brings, so the crystal may be unstable against one.", "The values with spin–orbit coupling rest on a further run, with no atom moved. All the others leave it out. In our tests on four compounds of Pb, formation energies lay 0.12 eV per atom below measured enthalpies on average without the coupling, and 0.03 below with it.", "The hull is built from a list of measured and predicted phases of these elements, in the same method. Most of those were relaxed by a learned potential and then loosely by DFT, which in a few left the potential's cell as it was.", "Without spin–orbit coupling, which lowers free atoms of Tl, Pb, Bi and Po, the cohesive energy is too high.", "A label such as P1 counts that element's sites, in the structure's order.", "Our list of phases has no other structure of this formula, so none was compared.", "Without spin–orbit coupling, the gap in r²SCAN+rVV10 of a compound of Pb, Bi or Po can be far wider than the real one, as it is in PbTe and Bi₂Te₃.", "With spin–orbit coupling a gap in r²SCAN+rVV10 is usually too narrow, so it needn't be nearer the real one than the gap without."], "values": {"formation_energy_eV_per_atom": -0.455, "energy_above_hull_meV_per_atom": 0, "cohesive_energy_eV_per_atom": 3.2, "band_gap_eV": 1.89, "gap_is_direct": false, "least_direct_gap_eV": 1.96, "density_g_per_cm3": 4.93, "volume_Å3_per_atom": 25.34, "magnetic_order": "none", "formation_energy_with_spin_orbit_eV_per_atom": -0.427, "band_gap_with_spin_orbit_eV": 1.46, "least_direct_gap_with_spin_orbit_eV": 1.52, "dimensions_of_bonding": 2, "is_polar": false, "nearest_neighbours_Å": {"P–Se": 2.19, "Li–Se": 2.77, "Bi–Se": 2.95}, "neighbours": {"Li": "6 Se (3 at 2.77 and 3 at 2.78 Å) [LiSe₆ octahedron, angles 81 to 101°]", "Bi": "6 Se (3 at 2.95 and 3 at 2.96 Å) [BiSe₆ octahedron, angles 86 to 93°]", "P1": "3 Se at 2.20 Å and 1 P at 2.25 Å", "P2": "3 Se at 2.19 Å and 1 P at 2.25 Å", "Se1": "1 P at 2.19 Å, 1 Li at 2.78 Å and 1 Bi at 2.96 Å", "Se2": "1 P at 2.20 Å, 1 Li at 2.77 Å and 1 Bi at 2.95 Å"}, "shortest_distances_of_other_pairs_Å": {"Li–Bi": 3.81}, "lowest_mixture_of_other_formulas": [{"formula": "Bi4(P2Se6)3", "space_group": "P2_1/c", "share_of_atoms": 0.7, "formation_energy_eV_per_atom": -0.247, "structure_is_from": "the Materials Project"}, {"formula": "Li4P2Se6", "space_group": "P-3m1", "share_of_atoms": 0.3, "formation_energy_eV_per_atom": -0.858, "structure_is_by_analogy": true}], "energy_above_that_mixture_meV_per_atom": -25}, "structure": {"cell": {"a": 6.599, "c": 40.314}, "sites": [["Li", "6c", 0, 0, 0.0852], ["Bi", "6c", 0, 0, 0.415], ["P", "6c", 0, 0, 0.2226], ["P", "6c", 0, 0, 0.2783], ["Se", "18f", -0.0016, 0.3676, 0.3729], ["Se", "18f", 0.0097, 0.6542, 0.4603]], "relaxed_in": "r²SCAN+rVV10", "before_relaxation": {"source": "a guess, made by putting other elements into another crystal's structure, and relaxing or resizing it with learned potentials", "space_group": "R-3", "cell": {"a": 6.622, "c": 42.842}, "sites": [["Li", "6c", 0, 0, 0.0839], ["Bi", "6c", 0, 0, 0.417], ["P", "6c", 0, 0, 0.2234], ["P", "6c", 0, 0, 0.2761], ["Se", "18f", 0.005, 0.3621, 0.3756], ["Se", "18f", 0.0065, 0.6451, 0.4585]]}}, "notes_on_the_results": {"notes": ["Through its 6 Se, Li shares edges with 3 Bi, and corners with 6 P. Through its 6 Se, Bi shares edges with 3 Li, and corners with 6 P. Through its 3 Se, each P shares corners with 3 Li and 3 Bi.", "The strongest bonds, judged by their lengths, form layers, and the shortest contact between those is Se–Se at 3.76 Å.", "The formation energy is relative to bcc Li, rhombohedral Bi, black P (measured enthalpies usually start from red P or else from white P, which lies higher) and trigonal Se.", "No moments survive from a start with parallel spins.", "The band gap is indirect, from a point near k = (0.17, 0.02, 0.19) to Γ. At their nearest, the two edges' k-points lie 0.19 Å⁻¹ apart. The least direct gap lies at Γ. Here k is in the reciprocal axes of the conventional cell."]}, "run_times": {"relaxation_and_ground_state": ["The learned potential PET-MAD, first guess at the structure, which DFT may not use (20 atoms): 17 s on 4 vCPUs (AMD EPYC).", "r²SCAN+rVV10 single point (20 atoms, 25 k-points, spin-polarised): 18 s on 16 vCPUs (Intel Xeon).", "r²SCAN+rVV10 single point (20 atoms, 16 k-points): 18 s on 4 vCPUs (Intel Xeon).", "r²SCAN+rVV10 relaxation, 2 runs (20 atoms): 19 s (25 k-points, 9 steps) and 24 s (98 k-points, 2 steps) on 16 vCPUs (Intel Xeon).", "r²SCAN+rVV10 single point with band energies, 3 runs (20 atoms, 25 k-points): from 17 s (bands at 33 k-points) to 28 s (bands at 41 k-points) on 16 vCPUs (Intel Xeon), summing to 72 s.", "r²SCAN+rVV10+SOC single point with band energies, 2 runs (20 atoms, 16 k-points): 18 s (bands at 8 k-points) and 22 s (with a search for the band edges over many further k-points) on 16 vCPUs (Intel Xeon).", "Together these used 48 vCPU-minutes."]}}